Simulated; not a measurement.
{"formula": "Rb2MnBr4", "space_group": "I4/mmm", "property": "orbital make-up of the electronic states", "method": {"name": "r²SCAN+U+rVV10 (U = 1.7 eV on Mn), with Löwdin's projections of the states", "program": "our DFT code", "known_error": "In our tests on eleven compounds of Cr to Ni, VASP's U, which acts on other orbitals than our DFT code's, gave the d states 1 to 9 points more of the valence edge, in one made the lowest empty state another band's, and moved the d states' centre up by up to 0.4 eV and the anion's p down by up to 0.6 in the five where those were compared, while another choice of orbitals often changes a share by 10 to 60% of itself."}, "notes": ["Our DFT code projects the states on free atoms' orbitals, made orthogonal by Löwdin's method, and our own script averages over energy, so counts and shares are approximate.", "A shell's centre is the mean energy of the middle 80% of its filled states, over all its element's atoms, and its marks are the means around their 10% and 90% points. Its count includes its share of the bonds, so a formally empty shell has one too.", "Energies are from the valence-band top, and states are counted down to −12 eV, or −17 for Rb 4p and Br 4p. A shell may have gaps between its marks, so its centre is a mean and needn't be a level. Weight in a distant band can pull a mark far out, and the centre too.", "The U lowers the filled states of the shell that it acts on and raises the empty ones, so these figures depend on its size.", "The shares of the highest filled and the lowest empty state are means over any states that are degenerate with them. Those within 0.3 eV can differ, since a flatter band nearby can outweigh that state.", "The rest of the states lies in shells that aren't named, such as most elements' outer s, or in no orbital, as between the atoms. At the lowest empty state it is so large that the named shells are a poor description. Most metals' empty p shells aren't projected on, so their neighbours' counts and shares take in part of that weight.", "These states are calculated without spin–orbit coupling, which would split Br 4p and Rb 4p.", "The remaining notes are on the crystal's structure and ground state.", "In our tests on five chlorides and bromides, the gap in r²SCAN with a U was up to 1.5 eV too narrow.", "r²SCAN+U+rVV10 can choose the wrong magnetic order, or give one to a crystal that really has none."], "structure": {"cell": {"a": 5.307, "c": 16.857}, "sites": [["Rb", "4e", 0, 0, 0.3596], ["Mn", "2a", 0, 0, 0], ["Br", "4c", 0, 0.5, 0], ["Br", "4e", 0, 0, 0.1596]], "relaxed_in": "r²SCAN+U+rVV10 (U = 1.7 eV on Mn)", "starting_structure": "a calculated one from the Materials Project"}, "values": {"filled_shells": {"Rb 4p": {"electrons_per_atom": 6.0, "centre_eV": -9.53, "lower_mark_eV": -9.6, "upper_mark_eV": -9.5}, "Mn 3d": {"electrons_per_atom": 5.2, "centre_eV": -3.0, "lower_mark_eV": -3.9, "upper_mark_eV": -0.8}, "Br 4p": {"electrons_per_atom": 5.7, "centre_eV": -1.48, "lower_mark_eV": -3.4, "upper_mark_eV": -0.5}}, "shares_within_0.3_eV_of_the_valence_band_top_percent": {"Br 4p": 73, "Mn 3d": 24, "the rest": 3}, "shares_within_0.3_eV_of_the_conduction_band_bottom_percent": {"Mn 3d": 60, "Br 4p": 5, "the rest": 34}, "shares_of_the_highest_filled_state_percent": {"Br 4p": 76, "Mn 3d": 22, "the rest": 2}, "shares_of_the_lowest_empty_state_percent": {"Mn 3d": 14, "Br 4p": 5, "the rest": 81}}, "ground_state": {"method": "r²SCAN+U+rVV10", "program": "our DFT code", "energy_above_hull_meV_per_atom": 10, "magnetic_order": "antiferromagnetic"}, "notes_on_the_results": {"notes": ["The highest energy at which Rb 4p holds most of the states is −9.48 eV, and the next band begins 4.75 eV above that."]}, "run_times": {"this_property": ["Our DFT code, r²SCAN+U+rVV10 single point with density of states (14 atoms, 4×4×4 k-mesh, 8×8×8 k-mesh for the density of states, spin-polarised): 40 s on 16 vCPUs (AMD EPYC)."]}}